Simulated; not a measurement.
{"formula": "Tl2Ti4O9", "space_group": "C2/m", "property": "band gap", "method": {"name": "HSE06, without phonons or spin–orbit coupling, but for the values that name the coupling", "program": "dft", "known_error": "In our tests on 25 oxides of early transition metals to which it gave 2 to 4 eV, HSE06 missed the measured gap, mostly an edge of absorption, by 0.4 eV on average, and was usually too wide."}, "notes": ["The change that spin–orbit coupling makes to the gap is from HSE06 made self-consistent with it.", "Coordinates of k are in the reciprocal axes of the conventional cell."], "structure": {"cell": {"a": 19.281, "b": 3.764, "c": 12.091, "beta": 106.79}, "sites": [["Tl", "4i", 0.0108, 0, 0.3211], ["Tl", "4i", 0.0836, 0, 0.086], ["Ti", "4i", 0.2545, 0, 0.8326], ["Ti", "4i", 0.2961, 0, 0.6033], ["Ti", "4i", 0.3349, 0, 0.377], ["Ti", "4i", 0.371, 0, 0.1376], ["O", "4i", 0.156, 0, 0.8561], ["O", "4i", 0.1948, 0, 0.6418], ["O", "4i", 0.2314, 0, 0.4222], ["O", "4i", 0.2672, 0, 0.2006], ["O", "4i", 0.3152, 0, 0.9727], ["O", "4i", 0.3342, 0, 0.7575], ["O", "4i", 0.372, 0, 0.5376], ["O", "4i", 0.4092, 0, 0.3177], ["O", "4i", 0.4571, 0, 0.1236]], "relaxed_in": "r²SCAN", "starting_structure": "a measured one from the Crystallography Open Database"}, "values": {"band_gap_eV": 3.95, "gap_type": "indirect", "valence_top_at": "zone-boundary point k = (0.5, 0.5, 0)", "conduction_bottom_at": "zone-boundary point k = (1, 0, 0)", "least_direct_gap_eV": 4.12, "least_direct_gap_at": "zone-boundary point k = (0.5, 0.5, 0)", "band_gap_with_spin_orbit_eV": 3.87, "least_direct_gap_with_spin_orbit_eV": 4.01}, "ground_state": {"method": "r²SCAN", "program": "dft", "energy_above_hull_meV_per_atom": 1, "band_gap_eV": 3.11, "band_gap_with_spin_orbit_eV": 3.09, "magnetic_order": "none"}, "run_times": {"this_property": ["HSE06 single point with band energies, 2 runs (30 atoms): 34 s (10 k-points, bands at 3 k-points) and 43 s (15 k-points, bands at 10 k-points) on 16 vCPUs.", "HSE06+SOC single point with band energies (30 atoms, 10 k-points, bands at 3 k-points): 9.3 min on 32 vCPUs (Intel Xeon).", "Together these used 5.3 vCPU-hours."]}}